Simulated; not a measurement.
{"formula": "ScPd6Al5", "space_group": "Cmmm", "property": "relaxed structure and formation energy", "method": {"name": "r²SCAN", "program": "dft", "known_error": "On alloys and other crystals with few anions or none in our tests, it missed measured formation enthalpies by 0.05 eV per atom and volumes by 1.5% on average. Its competing phases and elements may have used any of our builds. Put on one zero, their energies agreed within 0.13 meV per atom in nine of ten, but about one magnetic run in fifty ended in another state."}, "notes": ["A learned potential took the relaxation's first steps, and DFT finished it. No distortion of lower symmetry was looked for, except any that an order of spins or orbitals brings, so the crystal may be unstable against one.", "The hull is built from a list of measured and predicted phases of these elements, in the same method. Most of those were relaxed by a learned potential and then loosely by DFT, which in a few left the potential's cell as it was.", "In our tests the cohesive energies of 22 transition metals missed by 0.4 eV per atom on average, and a compound carries its elements' errors in proportion.", "The states at the Fermi level are averaged over about 0.1 eV.", "A label such as Pd1 counts that element's sites, in the structure's order.", "The formation energy is relative to hcp Sc (ferromagnetic in r²SCAN, unlike the real metal; the moments lower that metal by about 40 meV per Sc atom), fcc Pd (ferromagnetic in r²SCAN, unlike the real metal; the moments lower that metal by about 10 meV per Pd atom) and fcc Al.", "Our list of phases has no other structure of this formula, so none was compared."], "values": {"formation_energy_eV_per_atom": -0.906, "energy_above_hull_meV_per_atom": 33, "cohesive_energy_eV_per_atom": 4.79, "band_gap_eV": 0.0, "states_at_fermi_level_per_eV_per_atom": 0.34, "unenhanced_sommerfeld_coefficient_mJ_per_K2_per_mol_of_atoms": 0.81, "density_g_per_cm3": 7.65, "volume_Å3_per_atom": 14.8, "magnetic_order": "none", "dimensions_of_bonding": 3, "is_polar": false, "nearest_neighbours_Å": {"Pd–Al": 2.6, "Sc–Pd": 2.72}, "neighbours": {"Sc": "8 Pd (4 at 2.72 and 4 at 2.75 Å) and 6 Al at 3.10 Å", "Pd1": "6 Al (2 at 2.60, 2 at 2.64 and 2 at 2.73 Å), 2 Sc at 2.72 Å and 5 Pd (1 at 2.97 and 4 at 3.13 Å)", "Pd2": "7 Al at 2.63 to 2.71 Å, 1 Sc at 2.75 Å and 6 Pd at 3.00 to 3.20 Å", "Al1": "8 Pd (4 at 2.64 and 4 at 2.70 Å), 4 Al at 3.06 Å and 2 Sc at 3.10 Å", "Al2": "8 Pd (2 at 2.63, 4 at 2.71 and 2 at 2.73 Å), 4 Al (2 at 3.05 and 2 at 3.10 Å) and 2 Sc at 3.10 Å", "Al3": "8 Pd (2 at 2.60, 2 at 2.64 and 4 at 2.66 Å) and 6 Al (2 at 3.06, 2 at 3.10 and 2 at 3.15 Å)"}, "lowest_mixture_of_other_formulas": [{"formula": "PdAl", "space_group": "P2_13", "share_of_atoms": 0.667, "formation_energy_eV_per_atom": -0.926, "structure_is_from": "the Materials Project"}, {"formula": "ScPd2Al", "space_group": "Fm-3m", "share_of_atoms": 0.333, "formation_energy_eV_per_atom": -0.965, "structure_is_from": "the Materials Project"}], "energy_above_that_mixture_meV_per_atom": 33}, "structure": {"cell": {"a": 4.374, "b": 13.081, "c": 6.208}, "sites": [["Sc", "2a", 0, 0, 0], ["Pd", "4l", 0, 0.5, 0.2607], ["Pd", "8n", 0, 0.1714, 0.2575], ["Al", "2d", 0, 0, 0.5], ["Al", "4i", 0, 0.3315, 0], ["Al", "4j", 0, 0.3368, 0.5]], "relaxed_in": "r²SCAN", "before_relaxation": {"source": "a calculated one from the Alexandria database", "space_group": "Cmmm", "cell": {"a": 4.378, "b": 13.06, "c": 6.358}, "sites": [["Sc", "2a", 0, 0, 0], ["Pd", "4l", 0, 0.5, 0.2622], ["Pd", "8n", 0, 0.1712, 0.258], ["Al", "2d", 0, 0, 0.5], ["Al", "4i", 0, 0.3322, 0], ["Al", "4j", 0, 0.3367, 0.5]]}}, "notes_on_the_results": {"notes": ["The relaxed crystal is itself among the listed phases, one from Alexandria.", "No lower state came from starting with parallel spins."]}, "run_times": {"relaxation_and_ground_state": ["The learned potential PET-MAD, first guess at the structure, which DFT may not use (12 atoms): 15 s on 4 vCPUs (AMD EPYC).", "r²SCAN single point, 5 runs (12 atoms): from 12 s (192 k-points, light settings) to 25 s (480 k-points) on 4 vCPUs, summing to 91 s.", "r²SCAN relaxation, 2 runs (12 atoms, 5 steps): 10 s (192 k-points) and 15 s (480 k-points) on 16 vCPUs (AMD EPYC).", "r²SCAN single point with band energies (12 atoms, 270 k-points, bands at 204 k-points): 15 s on 16 vCPUs (AMD EPYC).", "Together these used 18 vCPU-minutes."]}}